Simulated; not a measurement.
{"formula": "MnCoAl2", "space_group": "I4/mmm", "property": "plasma frequency and Fermi velocity", "method": {"name": "r²SCAN", "program": "The DFT code and BoltzTraP2 26.3.1", "known_error": "In our tests on 28 metals, its plasma frequencies missed the measured ones by 13% in the median and were mostly too high, most of all in the magnets Fe and FeSn, at 1.7 and 2.6 times the measured."}, "notes": ["BoltzTraP2 interpolated the bands from 196 irreducible k-points. The sums over the Fermi surface are at 300 K, without spin–orbit coupling. The plasma frequency is Drude's, unscreened. All electrons are taken to have one mean free path λ, which isn't calculated. Correlations that make electrons heavier are left out.", "These are the figures of the magnetic order that is given, and can change much with that order.", "The remaining notes are on the crystal's structure and ground state.", "r²SCAN puts the magnetic metals Cr, Fe and Co too low in energy beside many of their compounds, so one that has been made can seem unstable, most of all where that element is among its competing phases.", "r²SCAN can give a metal moments that are too large, or that the real one lacks, and can choose the wrong order."], "caution": "The crystal's structure or ground state is in some doubt; see the notes after the results.", "structure": {"cell": {"a": 3.939, "c": 6.465}, "sites": [["Mn", "2a", 0, 0, 0], ["Co", "2b", 0, 0, 0.5], ["Al", "4d", 0, 0.5, 0.25]], "relaxed_in": "r²SCAN", "starting_structure": "a calculated one from the Alexandria database"}, "values": {"plasma_frequency_eV": 3.07, "rms_fermi_velocity_1e5_m_per_s": 3.37, "resistivity_times_mean_free_path_1e-16_ohm_m2": 19.1, "lowest_plasma_frequency_eV": 2.47, "highest_plasma_frequency_eV": 3.33, "resistivity_times_mean_free_path_along_best_axis_1e-16_ohm_m2": 16.8, "resistivity_times_mean_free_path_along_worst_axis_1e-16_ohm_m2": 26.2}, "ground_state": {"method": "r²SCAN", "program": "dft", "energy_above_hull_meV_per_atom": 80, "magnetic_order": "antiferromagnetic", "kind_of_order_is_decided_in_this_method": false}, "notes_on_the_results": {"notes": ["The plasma frequency is 3.33 eV in the ab plane and 2.47 along c, with a root mean square of 3.07. On their own k-mesh, these sums have 0.40 states per eV and atom at the Fermi level.", "The resistivity times λ is 16.8 × 10⁻¹⁶ Ω m² in the ab plane and 26.2 along c, with a harmonic mean of 19.1.", "The remaining notes are on the crystal's structure and ground state.", "The crystal's relaxation began in space group Fm-3m with 4 atoms in the primitive cell, and didn't keep that symmetry.", "Another structure of this formula, one from the Materials Project in space group P4/mmm, lies 59 meV per atom below the crystal.", "The magnetic order is undecided, since the lowest states are too close to rank with confidence.", "Against the structure on which the magnetic orders were first compared, the lowest one's relaxation strains the crystal by up to 9.2%."]}, "run_times": {"this_property": ["r²SCAN single point with band energies, 3 runs (8 atoms, 2,048 k-points, spin-polarised): from 10 s (bands at 84 k-points) to 15 s (bands at 320 k-points) on 16 vCPUs (AMD EPYC), summing to 37 s.", "BoltzTraP2, band interpolation and Boltzmann transport, 2 runs (8 atoms): 5 s (14 bands, 84 irreducible k-points) and 6 s (16 bands, 196 irreducible k-points) on 4 vCPUs (Intel Xeon).", "Together these used 11 vCPU-minutes."]}}